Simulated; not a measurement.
{"formula": "Sc3GaCN", "space_group": "P-3m1", "property": "magnetic ground state among collinear orders", "method": {"name": "r²SCAN", "program": "dft", "known_error": "On metals with no moment on V to Ni or in an f shell in our tests, it told rightly whether a magnet has a net moment or is an antiferromagnet in 4 of 7, gave moments to 7 of 18 that have no magnetic order, and made weak magnets' moments several times too large. Its competing phases and elements may have used any of our builds. Put on one zero, their energies agreed within 0.13 meV per atom in nine of ten, but about one magnetic run in fifty ended in another state."}, "notes": ["The moments are spins alone, and a site's is that within a sphere whose radius is about 0.4 of its atom's shortest bond."], "caution": "Some of these results are doubtful; see the notes after them.", "values": {"magnetic_order": "ferromagnetic", "kind_of_order_is_decided_in_this_method": false, "net_moment_μB_per_formula_unit": 0.25, "magnetisation_T": 0.032, "site_moments_μB": {"C": 0.14}, "spin_polarisation_at_fermi_level_percent": -1, "list_of_orders": [{"order": "parallel spins", "energy_meV_per_magnetic_atom": 0}, {"order": "no moments", "energy_meV_per_magnetic_atom": 3.0}]}, "structure": {"cell": {"a": 3.244, "c": 19.821}, "sites": [["Sc", "1a", 0, 0, 0], ["Sc", "1b", 0, 0, 0.5], ["Sc", "2d", "1/3", "2/3", 0.1265], ["Sc", "2d", "1/3", "2/3", 0.3684], ["Ga", "2c", 0, 0, 0.2434], ["C", "2d", "1/3", "2/3", 0.5727], ["N", "2d", "1/3", "2/3", 0.9334]], "relaxed_in": "r²SCAN", "starting_structure": "a calculated one from the Open Quantum Materials Database"}, "ground_state": {"method": "r²SCAN", "program": "dft", "energy_above_hull_meV_per_atom": 115}, "notes_on_the_results": {"notes": ["By their coarse meshes of k-points, the list's energies can be several meV off.", "The polarisation is averaged over about 0.1 eV, and is negative since it favours the minority spin.", "The magnetic order is undecided, since the lowest states are too close to rank with confidence. The values are for one of them. DFT often gives a metal weak moments that the real one lacks, so this one's may not be real.", "No state is clearly lower than this one, of those found from nine collinear starts. The list's distances and energies, per C, are from rougher runs with fewer k-points, on the structure relaxed from parallel spins. With the two compared states relaxed and with the full k-points, the best other state lies 1.9 meV per C higher. One rougher run, whose opposed spins are slight within the atomic spheres, ended level with parallel spins, and isn't counted among the other states."]}}